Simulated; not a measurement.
{"formula": "Bi5O7(NO3)", "space_group": "P2_1/c", "property": "Bader charges", "method": {"name": "r²SCAN, with Bader's analysis of the density", "program": "our DFT code", "known_error": "In our tests on over 100 crystals, our DFT code's and VASP's mean charges of an element differed by 0.01 e in the median, and by about 0.3 e at most, in perchlorates, where our DFT code's match a calculation with all the electrons."}, "notes": ["Sites are numbered by element in the order of the structure's list, and are given only where an element's atoms differ by 0.05 e or more.", "A Bader charge is not an oxidation state: in a salt it's usually smaller, and in an alloy it also counts how the atoms share the space.", "Our own script averages the atoms' charges, and gives any maximum of the density on a bond between two like atoms of a non-metal or metalloid to those atoms.", "The values leave out spin–orbit coupling."], "values": {"mean_charges_e": {"Bi": 1.92, "N": 0.88, "O": -1.05}, "charges_of_unlike_sites_e": {"Bi1": 1.93, "Bi2": 1.87, "Bi3": 1.99, "Bi4": 1.92, "Bi5": 1.9, "O1": -0.63, "O2": -0.56, "O3": -1.23, "O4": -0.61, "O5": -1.26, "O6": -1.24, "O7": -1.25, "O8": -1.25, "O9": -1.23, "O10": -1.23}, "mean_basin_volumes_Å3": {"Bi": 21.7, "N": 6.0, "O": 15.1}}, "structure": {"cell": {"a": 8.644, "b": 23.362, "c": 5.559, "beta": 108.34}, "sites": [["Bi", "4e", 0.0013, 0.2014, 0.1984], ["Bi", "4e", 0.3018, 0.5613, 0.4132], ["Bi", "4e", 0.3476, 0.6879, 0.905], ["Bi", "4e", 0.3478, 0.189, 0.8778], ["Bi", "4e", 0.3622, 0.0615, 0.4013], ["N", "4e", 0.0035, 0.0741, 0.6867], ["O", "4e", 0.0692, 0.6105, 0.9789], ["O", "4e", 0.0685, 0.5302, 0.7821], ["O", "4e", 0.145, 0.7453, 0.6602], ["O", "4e", 0.1496, 0.083, 0.8171], ["O", "4e", 0.1596, 0.234, 0.6006], ["O", "4e", 0.2525, 0.641, 0.529], ["O", "4e", 0.3986, 0.1455, 0.5705], ["O", "4e", 0.4579, 0.5291, 0.7729], ["O", "4e", 0.4805, 0.7427, 0.7164], ["O", "4e", 0.4877, 0.5968, 0.2937]], "relaxed_in": "r²SCAN", "starting_structure": "a measured one from the Crystallography Open Database"}, "ground_state": {"method": "r²SCAN", "program": "our DFT code", "energy_above_hull_meV_per_atom": 0, "magnetic_order": "none"}, "notes_on_the_results": {"notes": ["The remaining notes are on the crystal's structure and ground state.", "Without spin–orbit coupling, a wide gap in r²SCAN of an oxide of Bi is typically within about 10% of the measured edge of absorption."]}, "run_times": {"this_property": ["Our DFT code, r²SCAN single point with Bader charges (64 atoms, 40 k-points): 75 s on 16 vCPUs (AMD EPYC)."]}}